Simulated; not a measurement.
{"formula": "BeP2", "space_group": "C2/c", "property": "point defect", "of": {"defect": "Se on P's site", "site": ["P", "8f", 0.1659, 0.064, 0.9158]}, "method": {"name": "HSE06 supercell at one k-point, with the atoms held where r²SCAN left them after a search in PBEsol, and corrected for its size", "program": "VASP 6.6.1, with our DFT code for the band gap and the permittivities, and pydefect 0.10.1 for the correction", "known_error": "Twenty donors' levels were 0.13 eV from measured ones on average, but the eight deeper than 0.1 eV were 0.3 off and the worst 1.2."}, "notes": ["Only the nearest neighbours are listed, so longer bonds may be left out."], "caution": "Some of these results are doubtful; see the notes after them.", "values": {"host_band_gap_eV": 1.55, "stable_charges": [1, 0], "further_charges_may_be_stable": true, "transition_levels": [{"charges": "+1/0", "above_valence_band_eV": 1.12, "below_conduction_band_eV": 0.43}]}, "structure": {"cell": {"a": 10.041, "b": 10.04, "c": 7.923, "beta": 108.42}, "sites": [["Be", "8f", 0.0835, 0.1864, 0.0765], ["Be", "8f", 0.1703, 0.4394, 0.4269], ["P", "4e", 0, 0.067, 0.25], ["P", "4e", 0, 0.5578, 0.25], ["P", "8f", 0.0807, 0.312, 0.5796], ["P", "8f", 0.1659, 0.064, 0.9158], ["P", "8f", 0.2462, 0.3122, 0.2531]], "relaxed_in": "r²SCAN", "starting_structure": "a calculated one from the Materials Project"}, "ground_state": {"method": "r²SCAN", "program": "our DFT code", "energy_above_hull_meV_per_atom": 0, "magnetic_order": "none"}, "notes_on_the_results": {"notes": ["Charges from +1 to −1 were calculated, in a supercell of 72 atoms whose images lie 10.0 Å apart. There, at one mean-value k-point, away from Γ, VASP relaxed twelve defect structures with PBEsol, and then, with r²SCAN, the best at each charge that the defect held. A relaxation stops, often at its first step in the second functional, once it is predicted to gain under 4 meV more in the first or 8 meV in the second, and that gain is counted. One that runs out of steps may have up to 50 meV left. The size correction (after Kumagai and Oba) uses a static permittivity of 9.2 to 9.4 by axis. Of three sites it is on the one that is lowest at a charge of +1, by 0.00 and 0.04 eV in PBEsol. Its other charges were started only there, and on another site its levels may differ. Of the five sites that P has, only three were calculated.", "VASP then ran HSE06 on three of the defect's structures and on the perfect cell, with the atoms held. Those are the states that were stable in r²SCAN or might become so, and the hybrid hasn't tested any other charge. The valence-band top is the perfect cell's highest level, moved by r²SCAN's step from its k-point to the true top, and the gap of 1.5 eV is HSE06's by our DFT code.", "A carrier is widely spread in the hybrid. In so small a cell its exchange with itself and the size correction then make its level too deep, so that isn't settled.", "A charge of −1 isn't counted, since its last carriers are probably the band's own, which only so small a cell holds near the defect.", "As the Fermi level rises through the gap, the defect's charge seems to go from +1 to 0, then −1. (+1/0) lies 1.12 eV above the valence-band top and 0.43 eV below the conduction-band bottom. (0/−1) isn't settled, and came out 1.54 eV above the valence-band top and 0.00 eV below the conduction-band bottom.", "Counting from the valence-band top, the study from r²SCAN's energies, in the same gap, has (+1/0) at 1.07 eV.", "At a charge of +1, it has 2 Be at 2.22 Å and 2 P at 2.34 Å, where P had 2 Be at 2.12 Å and 2 P at 2.20 Å. At a charge of 0, with one unpaired electron and 69% of the atoms' spin on two P and one Se, it has 2 Be at 2.22 Å and 2 P at 2.41 Å, where P had 2 Be at 2.12 Å and 2 P at 2.20 Å. At a charge of −1, it has 2 Be at 2.21 Å and 2 P at 2.46 to 2.51 Å, where P had 2 Be at 2.12 Å and 2 P at 2.20 Å.", "At a charge of −1 a carrier has a wide orbital, which in so small a cell gains up to 0.12 eV too much by exchange with itself, so it may be bound that much less.", "The remaining notes are on the crystal's structure and ground state.", "At its size, the gap in r²SCAN is typically 20 to 40% too narrow, by our tests, and can be under half the real one."]}, "run_times": {"this_property": ["Our DFT code, r²SCAN single point (24 atoms, 32 k-points): 19 s on 4 vCPUs (Intel Xeon).", "Our DFT code, HSE06 single point with band energies (24 atoms, 45 k-points, bands at 4 k-points): 2.4 min on 16 vCPUs (AMD EPYC).", "Our DFT code, r²SCAN single point with band energies (24 atoms, 48 k-points, bands at 4 k-points): 22 s on 4 vCPUs (Intel Xeon).", "Our DFT code, r²SCAN DFPT Γ-point phonons, permittivity and Born charges with their ground state (24 atoms, 60 k-points, further k-points of its own for the field's response): 52 s on 16 vCPUs (AMD EPYC).", "pydefect, finite-size charge corrections, 13 runs: 1 to 3 s each on 4 vCPUs (AMD EPYC), summing to 27 s.", "Its runs, timed or not, include those on the perfect crystal, and the semilocal search for the defect's structures."]}}